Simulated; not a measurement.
{"series": "Core levels of the products of the adsorption of the hydrogen halides on bare amorphous InGaZnO₄", "what_changes": "the halogen", "about": "These values are gathered from the members' own records, and the series may have further members that aren't given here. A pair of members is compared in the methods that have both. The methods disagree on it if two put it in opposite orders, each by more than any stated margin, and it's otherwise too close to tell if one is within that margin. Signs are counted likewise. A percentage is null where the mean size is within the margin. Agreement between methods doesn't show that they're right.", "quantities": [{"quantity": "shift of the named atom's line from the free molecule's, in eV", "methods_and_checks": ["Plane-wave PAW DFT in VASP 6.6.1, as the difference of total energies with and without a core hole, corrected on a surface for the hole's periodic images. Each functional takes the same structure, which r²SCAN+rVV10 in our DFT code relaxed, mostly from a learned potential's proposal. Each element's binding energies are tied to one measured line, so the functionals' agreement on their size shows little, and it's their changes between members that test them. The runs have a frozen core, and on our test molecules r²SCAN's 2p shifts of Al, Si, P and S were on average 6 to 7% larger than all-electron PySCF's, by up to 0.6 eV, and some metals' were off by as large a share or more. A small shift whose initial- and final-state parts nearly cancel can be off by a larger one. A member with unlike atoms of an element gives the sort that its note names. Unless the quantity names an element, that atom can be of another element from one member to the next, as the one that binds comes first. Outside metals each face has its own zero, its vacuum level, so a change of binding energy between faces includes that of their potentials, and spectra wouldn't show it as it stands. Members can differ in their site and coverage, and their own records have the known errors."], "members": [{"member": "HF", "note": "1s of F, bonded to Zn and In of the surface; counted from free HF's F bonded to H; its sort is unchecked against measurements", "r²SCAN": -3.55, "HSE06": -3.59, "PBEsol": -3.7}, {"member": "HCl", "note": "2p3/2 of Cl, bonded to 2 Zn of the surface; counted from free HCl's Cl bonded to H; its sort is unchecked against measurements", "r²SCAN": -2.83, "HSE06": -2.81, "PBEsol": -2.85}, {"member": "HBr", "note": "3d5/2 of Br, bonded to 2 Zn of the surface; counted from free HBr's Br bonded to H; its sort is unchecked against measurements", "r²SCAN": -2.43, "HSE06": -2.4, "PBEsol": -2.44}], "agreement": {"margin": 0.1, "all methods": {"on_each_member's_sign": {"agree": 3, "disagree": 0}, "on_each_pair's_order": {"agree": 3, "disagree": 0}}, "HSE06 against r²SCAN": {"on_each_member's_sign": {"agree": 3, "disagree": 0}, "on_each_pair's_order": {"agree": 3, "disagree": 0}, "mean_difference": 0.00333, "mean_absolute_difference_as_percent_of_the_mean_size": 1.0, "mean_absolute_difference_in_changes_between_members_as_percent_of_their_mean_size": 6.3}, "PBEsol against r²SCAN": {"on_each_member's_sign": {"agree": 3, "disagree": 0}, "on_each_pair's_order": {"agree": 3, "disagree": 0}, "mean_difference": -0.06, "mean_absolute_difference_as_percent_of_the_mean_size": 2.0, "mean_absolute_difference_in_changes_between_members_as_percent_of_their_mean_size": 12.5}}}, {"quantity": "shift from the substrate's own line, of a surface atom that the species has changed, in eV", "methods_and_checks": ["Plane-wave PAW DFT in VASP 6.6.1, as the difference of total energies with and without a core hole, corrected on a surface for the hole's periodic images. Each functional takes the same structure, which r²SCAN+rVV10 in our DFT code relaxed, mostly from a learned potential's proposal. Each element's binding energies are tied to one measured line, so the functionals' agreement on their size shows little, and it's their changes between members that test them. The runs have a frozen core, and on our test molecules r²SCAN's 2p shifts of Al, Si, P and S were on average 6 to 7% larger than all-electron PySCF's, by up to 0.6 eV, and some metals' were off by as large a share or more. A small shift whose initial- and final-state parts nearly cancel can be off by a larger one. A member with unlike atoms of an element gives the sort that its note names. Unless the quantity names an element, that atom can be of another element from one member to the next, as the one that binds comes first. Outside metals each face has its own zero, its vacuum level, so a change of binding energy between faces includes that of their potentials, and spectra wouldn't show it as it stands. Members can differ in their site and coverage, and their own records have the known errors."], "members": [{"member": "HF", "note": "3d5/2 of surface In bonded to 4 O, and to F of the species; its sort is unchecked against measurements", "r²SCAN": 0.38, "HSE06": 0.41, "PBEsol": 0.33}, {"member": "HCl", "note": "2p3/2 of surface Zn bonded to 3 O, and to Cl of the species; its sort is unchecked against measurements", "r²SCAN": 0.34, "HSE06": 0.33, "PBEsol": 0.36}, {"member": "HBr", "note": "2p3/2 of surface Zn bonded to 3 O, and to Br of the species; its sort is unchecked against measurements", "r²SCAN": 0.32, "HSE06": 0.31, "PBEsol": 0.34}], "agreement": {"margin": 0.1, "all methods": {"on_each_member's_sign": {"agree": 3, "disagree": 0}, "on_each_pair's_order": {"agree": 0, "disagree": 0, "too_close_to_tell": 3}}, "HSE06 against r²SCAN": {"on_each_member's_sign": {"agree": 3, "disagree": 0}, "on_each_pair's_order": {"agree": 0, "disagree": 0, "too_close_to_tell": 3}, "mean_difference": 0.00333, "mean_absolute_difference_as_percent_of_the_mean_size": 4.8, "mean_absolute_difference_in_changes_between_members_as_percent_of_their_mean_size": null}, "PBEsol against r²SCAN": {"on_each_member's_sign": {"agree": 3, "disagree": 0}, "on_each_pair's_order": {"agree": 0, "disagree": 0, "too_close_to_tell": 3}, "mean_difference": -0.00333, "mean_absolute_difference_as_percent_of_the_mean_size": 8.7, "mean_absolute_difference_in_changes_between_members_as_percent_of_their_mean_size": null}}}]}